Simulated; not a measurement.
{"formula": "Mo2BC", "space_group": "Cmcm", "property": "sound speeds, the Debye temperature, and rough estimates of the thermal conductivity", "method": {"name": "Christoffel's equation for sound, starting from the crystal as relaxed in r²SCAN+rVV10", "program": "dft", "run_in": "r²SCAN+rVV10", "by_quantity": ["Debye temperature, longitudinal speed of sound, transverse speed of sound: r²SCAN+rVV10, from the elastic constants"], "in_general": "The elastic constants, from strained cells in the ground state's own method, give the speeds and the Debye temperature. Cahill's model gives the conductivity of a glass, and Slack's formula a rough one for the crystal, with no scattering calculated and the anharmonicity guessed from Poisson's ratio. In our test on 51 measured crystals, with r²SCAN's elastic constants, Slack's was typically off by a factor of 2.6, either way. The ground state's own program gives the stresses. Our own scripts fit the elastic constants to them, and apply the published formulas."}, "structure": {"cell": {"a": 3.093, "b": 17.378, "c": 3.06}, "sites": [["Mo", "4c", 0, 0.0718, 0.25], ["Mo", "4c", 0, 0.3155, 0.25], ["B", "4c", 0, 0.4715, 0.25], ["C", "4c", 0, 0.1915, 0.25]], "relaxed_in": "r²SCAN+rVV10", "starting_structure": "a calculated one from the Materials Project"}, "values": {"longitudinal_sound_speed_of_a_polycrystal_in_km/s": 8.35, "shear_sound_speed_of_a_polycrystal_in_km/s": 4.79, "Debye_mean_of_the_sound_speeds_in_km/s": 5.31, "highest_sound_speed_in_any_direction_in_km/s": 8.83, "lowest_sound_speed_in_any_direction_in_km/s": 4.51, "acoustic_impedance_of_a_polycrystal_in_MRayl": 72.4, "Debye_temperature_from_the_elastic_constants_in_K": 727, "least_lattice_thermal_conductivity_at_300_K_by_Cahill's_model_in_W/(m_K)": 1.52, "lattice_thermal_conductivity_at_300_K_by_Slack's_formula_in_W/(m_K)": null}, "notes_on_the_results": {"notes": ["Sound, from the elastic constants by the DFT code's r²SCAN+rVV10: in a polycrystal 8.35 km/s lengthwise and 4.79 in shear, from a bulk modulus of 339 GPa, a shear modulus of 199 GPa and a density of 8.67 g/cm³. Its acoustic impedance is 72.4 MRayl.", "The three waves' speeds in km/s are 8.08, 5.61 and 4.63 along a; 8.27, 4.63 and 4.57 along b; 8.29, 5.61 and 4.57 along c. Over all directions they range from 4.51 to 8.83.", "Debye temperature: 727 K, from a mean speed of 5.31 km/s, which is over the single crystal's directions and weights the slowest waves most.", "Cahill's model gives 1.52 W/(m K) at 300 K for the conductivity that its lattice would have as a glass, which is roughly the least that it could have.", "In r²SCAN+rVV10 it is a metal, whose electrons carry and scatter heat, so Slack's estimate is left out."]}, "run_times": {"this_calculation": ["r²SCAN+rVV10 relaxation in a fixed cell for the elastic constants, 6 runs (8 atoms, 22×22×22 k-mesh): from 2.2 min to 6.7 min (both of those: 5 steps) on 16 vCPUs, summing to 22 min."]}}